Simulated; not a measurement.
{"formula": "Na3Cd2USe6", "space_group": "C2/m", "property": "magnetic ground state among collinear orders", "method": {"name": "r²SCAN+rVV10", "program": "dft", "known_error": "On compounds of Ce, Yb and the actinides in our tests, it told rightly whether a magnet has a net moment or is an antiferromagnet in 29 of 41, and gave moments to 30 of 43 that have no magnetic order. Its competing phases and elements may have used any of our builds. Put on one zero, their energies agreed within 0.13 meV per atom in nine of ten, but about one magnetic run in fifty ended in another state."}, "notes": ["The moments are spins alone, and a site's is that within a sphere whose radius is about 0.4 of its atom's shortest bond.", "A label such as Se1 counts that element's sites, in the structure's order.", "The values with spin–orbit coupling rest on a further run, with no atom moved and the spins started along c. All the others leave it out. A small change in an actinide's spin doesn't show that the coupling matters little.", "A partly filled 5f shell has several states in r²SCAN, and a calculation can end in one that is up to 0.1 eV per atom above the lowest, with another gap and another ranking of the magnetic orders.", "The moments on uranium are the spins alone, without the orbital moment, which opposes the spin and is usually as large or larger. The real moments on uranium, and their order, may be quite different, or they may vanish.", "r²SCAN puts the filled 5f levels of uranium too high and the empty ones too low, so the real gap may be much wider than r²SCAN's."], "caution": "Some of these results are doubtful; see the notes after them.", "values": {"magnetic_order": "antiferromagnetic", "kind_of_order_is_decided_in_this_method": true, "net_moment_μB_per_formula_unit": 0.0, "site_moments_μB": {"U": [1.35, -1.35], "Se1": [0.05, -0.05], "Se2": [0.05, -0.05]}, "with_spin_orbit": {"sizes_of_spin_moments_μB": {"U": 1.23}}, "without_it_on_the_same_k_points": {"sizes_of_spin_moments_μB": {"U": 1.35}}, "list_of_orders": [{"order": "the ground state's order (spins opposed in 2/3 of the U–U pairs at 6.95 Å and all at 7.30 Å)", "energy_meV_per_magnetic_atom": -2.8}, {"order": "spins opposed in 2/3 of the U–U pairs at 6.95 Å and none at 7.30 Å", "energy_meV_per_magnetic_atom": -2.7}, {"order": "spins opposed in none of the U–U pairs at 6.95 Å and all at 7.30 Å", "energy_meV_per_magnetic_atom": -1.9}, {"order": "parallel spins", "energy_meV_per_magnetic_atom": 0}]}, "structure": {"cell": {"a": 6.949, "b": 12.038, "c": 7.303, "beta": 108.48}, "sites": [["Na", "2a", 0, 0, 0], ["Na", "4g", 0, 0.3307, 0], ["Cd", "4h", 0, 0.1663, 0.5], ["U", "2d", 0, 0.5, 0.5], ["Se", "4i", 0.2514, 0, 0.731], ["Se", "8j", 0.24, 0.3369, 0.7318]], "relaxed_in": "r²SCAN+rVV10", "starting_structure": "a calculated one from the Alexandria database"}, "ground_state": {"method": "r²SCAN+rVV10", "program": "dft", "energy_above_hull_meV_per_atom": 8}, "notes_on_the_results": {"notes": ["By their coarse meshes of k-points, the list's energies can be several meV off.", "Spins are opposed in 2/3 of the U–U pairs at 6.95 Å and in all at 7.30 Å. With its spins parallel, the net moment is 1.00 μB per formula unit, which counts the spin outside the spheres too.", "This is the lowest state found from seven collinear starts. The list's distances and energies, per U, are from rougher runs with fewer k-points, on the structure relaxed from parallel spins. With the full k-points, and relaxed only where that promised a gain, this state lies 2.8 meV per U below parallel spins. Relaxing this order promised next to no gain, so its structure is the one to which the parallel start relaxed. The list leaves out the state without moments, which lies at +691."]}}